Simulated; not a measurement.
{"formula": "CaTiSiO5", "space_group": "C2/c", "property": "relaxed structure and ground state", "method": {"name": "vdW-DF2", "program": "VASP 6.6.1", "in_general": "The crystal is relaxed with density functional theory in VASP, a plane-wave PAW code, using vdW-DF2, a nonlocal van der Waals functional, with spin. DFT starts from a learned potential's guess (PET-MAD or PET-OMat) where that lies near the starting structure, and from the starting structure too where the guess goes far. A few collinear magnetic orders are tried wherever a moment survives, and the relaxation keeps the starting symmetry unless such an order lowers it. All this is at 0 K, for perfectly ordered crystals, without zero-point energy, spin–orbit coupling or a Hubbard U. VASP gives the energies, forces and stresses, and our own optimiser moves the atoms and the cell, with the stress corrected for the finite cutoff."}, "values": {"volume_Å3_per_atom": 12.19, "density_g_per_cm3": 3.34, "formation_energy_eV_per_atom": -3.333, "band_gap_eV": 2.8, "least_direct_gap_eV": 2.91, "magnetic_order": "none"}, "structure": {"cell": {"a": 6.707, "b": 8.871, "c": 7.176, "beta": 114.03}, "sites": [["Ca", "4e", 0, 0.3281, 0.25], ["Ti", "4a", 0, 0, 0], ["Si", "4e", 0, 0.6797, 0.25], ["O", "4e", 0, 0.0693, 0.25], ["O", "8f", 0.0995, 0.2143, 0.6166], ["O", "8f", 0.1848, 0.4368, 0.9083]], "relaxed_in": "vdW-DF2", "starting_structure": "a calculated one from the Materials Project", "before_relaxation": {"space_group": "C2/c", "cell": {"a": 6.637, "b": 8.791, "c": 7.118, "beta": 113.81}, "sites": [["Ca", "4e", 0, 0.3293, 0.25], ["Ti", "4a", 0, 0, 0], ["Si", "4e", 0, 0.6809, 0.25], ["O", "4e", 0, 0.0692, 0.25], ["O", "8f", 0.1004, 0.2129, 0.6161], ["O", "8f", 0.1856, 0.4358, 0.9088]]}}, "measured": ["Measured at 298 K, in space group P2_1/c: a = 6.562 Å, b = 8.714 Å, c = 7.068 Å and β = 113.82° (Taylor and Brown, American Mineralogist 61, 435, 1976; COD 9000509). The relaxed volume is 5.5% larger. The relaxed crystal is more symmetric than the measured one: its cell's shape differs by strains of up to 0.4%, and its atoms are displaced by up to 0.10 Å. The measured crystal has twice as many atoms in its primitive cell."], "notes_on_the_results": {"notes": ["Relaxed CaTiSiO₅: space group C2/c, 16 atoms in the primitive cell, 12.19 Å³ per atom, 3.34 g/cm³", "Neighbours: Ca has 9 O (7 at 2.30 to 2.64 and 2 at 3.31 Å) and 1 Si at 3.12 Å [2 more O at 3.64 Å]. Ti has 6 O (2 at 1.90, 2 at 2.02 and 2 at 2.07 Å) [TiO₆ octahedron]. Si has 4 O at 1.66 Å [SiO₄ tetrahedron, angles 103 to 113°]. O1 has 2 Ti at 1.90 Å (142° apart) and 1 Ca at 2.30 Å. O2 has 1 Si at 1.66 Å, 1 Ti at 2.07 Å (Si–O–Ti 128°) and 2 Ca at 2.49 and 2.64 Å. O3 has 1 Si at 1.66 Å, 1 Ti at 2.02 Å (Si–O–Ti 142°) and 2 Ca at 2.46 and 3.31 Å. The shortest Ti–Si distance is 3.36 Å, Ca–Ti 3.42 Å, Ti–Ti 3.59 Å and Si–Si 3.98 Å.", "Formation energy: −3.333 eV per atom, from fcc Ca (space group Fm-3m), hcp Ti (space group P6_3/mmc), Si (space group Fd-3m) and O₂ molecules.", "Magnetism: no moments survive from a start with parallel spins.", "Band gap (vdW-DF2): 2.80 eV, indirect, from a point near k = (0.38, 0.05, −0.23) to Γ. The least direct gap is 2.91 eV, at a point near k = (0, 0.25, 0). Here k is in the reciprocal axes of the conventional cell."]}, "run_times": {"this_calculation": ["The learned potential PET-MAD, first guess at the structure, which DFT may not use (16 atoms): 13 s on 4 vCPUs (AMD EPYC).", "VASP, vdW-DF2 single point, 2 runs (16 atoms): 79 s (96 k-points) and 3.2 min (24 k-points, spin-polarised, light settings) on 32 vCPUs (AMD EPYC).", "The learned potential PET-OMat, finite-difference Hessian to precondition DFT's relaxation (16 atoms): 12 s on 4 vCPUs (AMD EPYC).", "VASP, vdW-DF2 relaxation (16 atoms, 24 k-points, 4 steps): 2.8 min on 32 vCPUs (Intel Xeon).", "VASP, vdW-DF2 single point with band energies (16 atoms, 48 k-points, bands at 150 k-points): 3.0 min on 32 vCPUs (Intel Xeon).", "Together these used 5.5 vCPU-hours."]}}